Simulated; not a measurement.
{"formula": "CuP10", "space_group": "P-1", "property": "self-trapping of a carrier as a small polaron", "of": {"carrier": "hole"}, "method": {"name": "r²SCAN+rVV10 supercell at one k-point, searched from several distortions in PBEsol, with the carrier's self-interaction avoided by taking its energy from an orbital of the distorted, neutral cell and its forces from a run with a twentieth of it, and corrected for the cell's size", "program": "VASP 6.6.1, with our DFT code for the permittivities, and pydefect 0.10.1 for the correction", "known_error": "In 34 cases in oxides and halides, of which only three were free holes, it agreed with measurement on whether a carrier traps itself."}, "notes": ["Only a few of the crystal's bonds and sites were distorted, so a trap elsewhere isn't ruled out.", "The remaining notes are on the crystal's structure and ground state.", "The gap in r²SCAN+rVV10 is typically 20 to 30% too narrow, by our tests."], "caution": "Some of these results are doubtful; see the notes after them.", "structure": {"cell": {"a": 7.114, "b": 11.495, "c": 11.83, "alpha": 68.08, "beta": 83.5, "gamma": 84.02}, "sites": [["Cu", "2i", 0.2294, 0.1176, 0.468], ["Cu", "2i", 0.2262, 0.823, 0.7524], ["P", "2i", 0.0542, 0.3203, 0.9201], ["P", "2i", 0.0547, 0.5482, 0.6916], ["P", "2i", 0.0619, 0.8305, 0.462], ["P", "2i", 0.0672, 0.1018, 0.2005], ["P", "2i", 0.1626, 0.8968, 0.2638], ["P", "2i", 0.1672, 0.6307, 0.5004], ["P", "2i", 0.1725, 0.1276, 0.0086], ["P", "2i", 0.1848, 0.355, 0.7338], ["P", "2i", 0.2258, 0.4393, 0.9776], ["P", "2i", 0.2491, 0.2044, 0.259], ["P", "2i", 0.2504, 0.9054, 0.5453], ["P", "2i", 0.239, 0.6117, 0.795], ["P", "2i", 0.4796, 0.4271, 0.2918], ["P", "2i", 0.4892, 0.6497, 0.0567], ["P", "2i", 0.4766, 0.9063, 0.2677], ["P", "2i", 0.4881, 0.1594, 0.5327], ["P", "2i", 0.4794, 0.6381, 0.5127], ["P", "2i", 0.4849, 0.1471, 0.0131], ["P", "2i", 0.4925, 0.8862, 0.7923], ["P", "2i", 0.5002, 0.6278, 0.2487]], "relaxed_in": "r²SCAN+rVV10", "starting_structure": "a calculated one from the Materials Project"}, "values": {"trapping_energy_eV": 0.0}, "ground_state": {"method": "r²SCAN+rVV10", "program": "our DFT code", "energy_above_hull_meV_per_atom": 0, "magnetic_order": "none"}, "notes_on_the_results": {"notes": ["The supercell has 88 atoms, and its images lie 12.9 Å apart. In that cell, at one mean-value k-point, away from Γ, VASP relaxed five starting distortions with PBEsol, in which none bound the hole, and then the likeliest of them with r²SCAN+rVV10. In r²SCAN+rVV10, at that k-point, the undistorted cell's highest filled orbital is 62% on P and 38% on Cu, counting only what lies within spheres about the atoms.", "No self-trapped hole was found. Held on and around one Cu (one with 4 P neighbours), it costs 0.06 eV more than a free hole at the valence-band top, and is on the verge of spreading out. So the trapping energy is given as 0, though that cost is within this method's error. A large polaron, wider than the cell, isn't ruled out.", "A starting distortion around a single atom was calculated for Cu and P. A lower state may have been missed, since the starting structures covered one of the two sites of Cu."]}, "run_times": {"this_property": ["Our DFT code, r²SCAN single point, 2 runs (44 atoms): 15 s (12 k-points) and 27 s (54 k-points) on 16 vCPUs (AMD EPYC).", "Our DFT code, r²SCAN single point with band energies, 3 runs (44 atoms, 12 k-points): from 28 s (bands at 45 k-points) to 51 s (bands at 84 k-points) on 16 vCPUs (AMD EPYC), summing to 1.9 min.", "Our DFT code, r²SCAN DFPT Γ-point phonons, permittivity and Born charges with their ground state (44 atoms, 36 k-points, further k-points of its own for the field's response): 10 min on 16 vCPUs (AMD EPYC).", "pydefect, finite-size charge corrections, 2 runs: 2 to 3 s each on 4 vCPUs (AMD EPYC)."]}}